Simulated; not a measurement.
{"formula": "C10H10CoI", "space_group": "Cmcm", "property": "refractive index and optical absorption", "method": {"name": "r²SCAN+rVV10 by independent particles, moved to HSE06's gap, without excitons, local fields, phonons or spin–orbit coupling", "program": "dft", "known_error": "In our tests on three crystals of molecules or rare-gas atoms the refractive index was 6 to 9% too high, partly because their relaxed cells are denser than the measured ones."}, "notes": ["If p, d or f levels of I form a band edge, spin–orbit coupling mixes them, which can brighten a weak or forbidden transition, though not one that parity forbids, and can shrink the spread between polarisations.", "The onsets rest on HSE06's gap, which is too narrow in such crystals, and leave out excitons, which lower a real edge and so take back much of that error, or reverse it. In our two tests, that gap lay 0.3 and 0.4 eV above the measured edge of absorption.", "The remaining notes are on the crystal's structure and ground state.", "With spin–orbit coupling a gap in r²SCAN+rVV10 is usually too narrow, so it needn't be nearer the real one than the gap without."], "caution": "Some of these results are doubtful; see the notes after them.", "values": {"refractive_index_at_long_wavelengths": 1.88, "electronic_permittivity": 3.53, "refractive_index_at_589_nm": 1.94, "refractive_index_at_589_nm_by_polarisation": {"along a": 2.16, "along b": 1.83, "along c": 1.82}, "birefringence_at_long_wavelengths": 0.246, "birefringence_at_589_nm": 0.336, "abbe_number": 15, "onset_of_direct_absorption_at_1_per_μm_eV": 2.87, "onset_above_band_gap_eV": 0.05, "onset_of_direct_absorption_at_10_per_μm_eV": 4.98, "direct_absorption_at_589_nm_per_μm": 0, "efficiency_of_an_ideal_solar_cell_0.5_μm_thick_by_direct_absorption_percent": 5.3}, "structure": {"cell": {"a": 11.274, "b": 9.382, "c": 8.923}, "sites": [["Co", "4c", 0, 0.2074, 0.25], ["C", "8g", 0.144, 0.0791, 0.25], ["C", "16h", 0.1418, 0.3133, 0.1701], ["C", "16h", 0.1433, 0.1688, 0.1208], ["H", "8g", 0.1365, 0.9639, 0.25], ["H", "16h", 0.1327, 0.4063, 0.0997], ["H", "16h", 0.136, 0.1363, 0.005], ["I", "4c", 0, 0.6889, 0.25]], "relaxed_in": "r²SCAN+rVV10", "starting_structure": "a measured one from the Crystallography Open Database"}, "ground_state": {"method": "r²SCAN+rVV10", "program": "dft", "energy_above_hull_meV_per_atom": 163, "magnetic_order": "none"}, "notes_on_the_results": {"notes": ["Every transition is moved up by 1.00 eV, which makes the least direct gap 2.82 eV, as in HSE06. That is also its band gap.", "The transition across r²SCAN+rVV10's least direct gap, at Γ, is forbidden or nearly so: its Kane energy 2|p|²/m is under 0.01 eV. The first transition at that point whose mean Kane energy is 1 eV or more lies 2.14 eV higher.", "Some polarisation reaches 1 per μm at 2.85 eV, but from 3.59 to 4.36 eV none does, and only at 5.21 eV do they all. By axis, it is first reached at 2.85 eV along a, 5.21 eV along b and 5.20 eV along c. In between, the strongest absorption falls back to 0.00 per μm, at 3.77 eV.", "Up to 10 eV, the mean ε₂, smoothed by 0.1 eV, has peaks of 0.69 at 3.1 eV, 6.2 at 5.4 eV, 7.8 at 8.2 eV and 3.6 at 9.5 eV.", "Sunlight (AM1.5G) offers 2.9 mA/cm² above the band gap of 2.82 eV, of which a film 500 nm thick on a mirror, with no reflection at its front, absorbs 2.3. With only the radiative loss of a perfect absorber with that gap, a film's efficiency would be 5.3%.", "Spin–orbit coupling, which is left out, narrows the least direct gap by 0.27 eV, and may move the onsets by as much. The Abbe number would be lower, with the edge so near to blue light.", "A weaker band lies below the main absorption, and the onset at 1 per μm may be either's.", "If this gap lies between the filled and the empty d levels of Co, HSE06 may overstate it, since in pyrite it sets such levels over 1 eV farther apart than GW does (Zhang and Jiang, 2021, Front. Chem. 9, 747972). The onsets would then be too high, and the index too low.", "The remaining notes are on the crystal's structure and ground state.", "In our tests on crystals of molecules, so narrow a gap in r²SCAN+rVV10 was typically 40 to 50% narrower than HSE06's."]}, "run_times": {"this_property": ["HSE06 single point with band energies (44 atoms, 3×3×3 k-mesh, bands at 5 k-points): 20 s on 16 vCPUs (AMD EPYC).", "r²SCAN+rVV10 single point with independent-particle optics (44 atoms, 36 k-points, 18-point k-mesh for the optics, 205 bands, k·p interpolation between the k-points): 83 s on 16 vCPUs (Intel Xeon).", "r²SCAN+rVV10 single point with independent-particle optics (44 atoms, 36 k-points, 1 k-point for the optics, 68 empty bands): 17 s on 16 vCPUs (AMD EPYC).", "Together these used 32 vCPU-minutes."]}}